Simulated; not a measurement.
{"formula": "RuPt2Sn4", "space_group": "R-3m", "property": "plasma frequency and Fermi velocity", "method": {"name": "r²SCAN", "program": "The DFT code and BoltzTraP2 26.3.1", "known_error": "In our tests on 28 metals, its plasma frequencies missed the measured ones by 13% in the median and were mostly too high, most of all in the magnets Fe and FeSn, at 1.7 and 2.6 times the measured."}, "notes": ["BoltzTraP2 interpolated the bands from 169 irreducible k-points. The sums over the Fermi surface are at 300 K, without spin–orbit coupling. The plasma frequency is Drude's, unscreened. All electrons are taken to have one mean free path λ, which isn't calculated. Correlations that make electrons heavier are left out."], "values": {"plasma_frequency_eV": 5.18, "rms_fermi_velocity_1e5_m_per_s": 7.03, "resistivity_times_mean_free_path_1e-16_ohm_m2": 13.9, "lowest_plasma_frequency_eV": 3.59, "highest_plasma_frequency_eV": 5.81, "resistivity_times_mean_free_path_along_best_axis_1e-16_ohm_m2": 11.0, "resistivity_times_mean_free_path_along_worst_axis_1e-16_ohm_m2": 28.9}, "structure": {"cell": {"a": 4.217, "c": 28.521}, "sites": [["Ru", "3a", 0, 0, 0], ["Pt", "6c", 0, 0, 0.0965], ["Sn", "6c", 0, 0, 0.1996], ["Sn", "6c", 0, 0, 0.3763]], "relaxed_in": "r²SCAN", "starting_structure": "a calculated one from the Alexandria database"}, "ground_state": {"method": "r²SCAN", "program": "dft", "energy_above_hull_meV_per_atom": 86, "magnetic_order": "none"}, "notes_on_the_results": {"notes": ["The plasma frequency is 5.81 eV in the ab plane and 3.59 along c, with a root mean square of 5.18. On their own k-mesh, these sums have 0.43 states per eV and atom at the Fermi level.", "The resistivity times λ is 11.0 × 10⁻¹⁶ Ω m² in the ab plane and 28.9 along c, with a harmonic mean of 13.9."]}, "run_times": {"this_property": ["r²SCAN single point with band energies, 2 runs (7 atoms, 392 k-points): 14 s (bands at 66 k-points) and 20 s (bands at 169 k-points) on 4 vCPUs (AMD EPYC).", "r²SCAN single point with band energies (7 atoms, 392 k-points, bands at 320 k-points): 12 s on 16 vCPUs (AMD EPYC).", "BoltzTraP2, band interpolation and Boltzmann transport, 2 runs (7 atoms, 6 bands): 8 s (66 irreducible k-points) and 9 s (169 irreducible k-points) on 4 vCPUs (AMD EPYC).", "Together these used 6.6 vCPU-minutes."]}}